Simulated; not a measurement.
{"formula": "TlMnScSe3", "space_group": "Cmcm", "property": "magnetocrystalline anisotropy and orbital moments", "method": {"name": "r²SCAN with spin–orbit coupling, in the projected form, by second variation", "program": "dft", "known_error": "On insulators with first-row d³ or high-spin d⁵ ions in our tests, it missed the measured anisotropy by up to 0.35 meV per magnetic atom. On eight of those in the DFT code, second variation missed by up to 0.13 meV, which was half of that crystal's measured value, and gave the wrong sign for one with a tiny anisotropy. r²SCAN has no unique form for spins that can tilt. On 60 random magnets with small cells, in the DFT code but with older PAW data and coarser k-meshes, the spin–orbit part in its multicollinear form, which we trust less, differed from the projected form's by a median of 21%, and had the other sign for 6. In the projected form, second variation came within 10% of self-consistent runs for 56 of the 58 of those that had both."}, "notes": ["In the calculated order, spins are opposed in all of the Mn–Mn pairs at 3.95 Å and in none at 5.44 Å. The real crystal's pattern can be another.", "With so heavy an element, second variation can be a third off a self-consistent result.", "The anisotropy is for 0 K, and includes the dipolar energy. We haven't tested the orbital moments against measurements.", "The remaining notes are on the crystal's structure and ground state.", "Without a U, the gap in r²SCAN+rVV10 of a compound with moments on an open d shell can be several times too narrow.", "r²SCAN+rVV10 can choose the wrong magnetic order, or give one to a crystal that really has none."], "caution": "Some of these results are doubtful; see the notes after them.", "structure": {"cell": {"a": 3.945, "b": 14.312, "c": 10.529}, "sites": [["Tl", "4c", 0, 0.2554, 0.25], ["Mn", "4c", 0, 0.5472, 0.25], ["Sc", "4a", 0, 0, 0], ["Se", "4c", 0, 0.9397, 0.25], ["Se", "8f", 0, 0.3718, 0.5446]], "relaxed_in": "r²SCAN+rVV10", "starting_structure": "a calculated one from the Alexandria database"}, "values": {"anisotropy_constant_MJ_per_m3": 0.12, "anisotropy_energy_meV_per_magnetic_atom": 0.12, "easy_axis": "[−0.60 1 0]", "hard_axis": "c", "direction_is_clear_of_the_known_error": false, "orbital_moments_μB": {"spins along [−0.60 1 0]": {"Mn": 0.023}, "spins along [1 0.05 0]": {"Mn": 0.022}}}, "ground_state": {"method": "r²SCAN+rVV10", "program": "dft", "energy_above_hull_meV_per_atom": 30, "magnetic_order": "antiferromagnetic"}, "notes_on_the_results": {"notes": ["Spin–orbit coupling is added to the collinear state by second variation. In r²SCAN the spin moments within atomic spheres are Mn ±4.03 μB. Without spin–orbit coupling, and on a rough k-mesh, the gap is about 1.6 eV.", "The easiest direction comes out as [−0.60 1 0]. Spins along [1 0.05 0] cost 0.116 meV per magnetic atom more, and along c, the hardest, 0.270. The barrier between the first two is K = 0.125 MJ/m³. In our tests on insulators semilocal functionals have missed by as much as this K, so which direction is easiest is in some doubt. The order has less symmetry than the crystal, and this is for the domain whose spins are reversed by the shortest step along [1 −1 0] and kept by that along [110].", "In meV per magnetic atom, the energy along [1 0.05 0] less that along [−0.60 1 0] is made of +0.069 from spin–orbit coupling in second variation and +0.047 from the dipolar fields between the atoms (without a sample's shape). Half the change in each element's spin–orbit energy is Tl −0.004, Mn +0.067, Sc +0.002, Se +0.003. That splits what two elements cause together equally between them, and would add up to the first part if second order were exact.", "Orbital moments are means over a site's atoms, projected on orthogonalised (Löwdin) atomic orbitals, in second variation, and positive where parallel to the atom's spin.", "The dipolar part is summed over the spin density of the run without spin–orbit coupling. It leaves out each atom's field on itself, taking an atom to be all the points that lie nearest to it.", "In its projected form, r²SCAN sees the spin density only along the direction that is being tested, so a tilt of the spins away from that direction has no exchange field.", "The finest k-mesh has 160 points, with a smearing of 0.05 eV. The directions are compared by their free energies at that smearing. The PAW data and the cutoff, of 528 eV, are the defaults of the DFT code."]}, "run_times": {"this_property": ["r²SCAN single point (24 atoms, 20 k-points, spin-polarised): 46 s on 8 vCPUs (Intel Xeon).", "NumPy and SciPy, dipolar sum over the spin density: 26 s on 8 vCPUs (Intel Xeon).", "r²SCAN single point with force-theorem magnetic anisotropy, continued from the converged state, 2 runs (24 atoms, 20 k-points, spin-polarised): 2.7 min and 7.2 min (160-point k-mesh for the non-self-consistent bands) on 8 vCPUs (Intel Xeon).", "Together these used 89 vCPU-minutes."]}}